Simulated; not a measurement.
{"title": "Electromigration barriers: the Zr adatom on ZrSi2(021)", "crystal": {"formula": "ZrSi2", "structure": "C49", "space group": "Cmcm (63)", "r²SCAN conventional cell's edges in Å, and its angles": [3.688, 14.866, 3.666, 90.0, 90.0, 90.0]}, "face": "An ideal cut, bare and relaxed, with no search for a reconstruction or segregation. It has Si outermost. Of this plane's 6 ideal cuts it's the lowest in r²SCAN, at the exact composition. Of the 5 densest lattice planes that were compared, this has the lowest r²SCAN surface energy, as the mean of a cut's two sides. Those cuts are all between whole layers. A face with only part of its top layer wasn't among them, and can be lower.", "method": "Plane-wave PAW DFT, in a periodic slab of 90 atoms, 8.9 Å thick, with its lowest layers held, about 15 Å of vacuum and a dipole correction, at the perfect crystal's lattice at 0 K, with no spin–orbit coupling or zero-point energy. The learned potential PET-MAD proposed the starting structures, and gives none of the values. Structures and vibrations are r²SCAN's, without spin, with 0.25 eV of Gaussian smearing and k-points about 0.25 Å⁻¹ apart. Energies are single points on an interpolated mesh that is twice as fine, extrapolated from 0.15 eV of smearing to none, each with a search for lower electronic and magnetic states at 0.38 Å⁻¹. PBEsol and RPBE take those structures, scaled to their own volumes of the crystal. The smooth cutoff's middle is 360 eV in r²SCAN and 360 eV in the others. The vibrations of the saddle of hop 6 were run separately, in 6 minutes on an H100, and aren't among its listed runs.", "lab_check": "This method missed its lab check. The main method differed from 11 measured barriers of a metal's own adatom, on faces of Al, Cu, Ir, Rh and W, by 22% on average (9 too high), and gave no value for 1 more. Our limit for passing is 20%. Vacancies, formation energies and compounds' faces are unchecked.", "our_tests": "In r²SCAN, on pure metals, larger slabs moved 47 defects' easiest barriers on average by 5% of their mean size (0.29 eV at most, and 8 by over 10%), their formation energies by 10% (0.22 eV, and 22), and 39 activation energies by 4% (0.28 eV, and 7). Denser k-points moved barriers and activation energies by under 1% on average, and δD's prefactor by up to twofold. Compounds' faces weren't tested so. A search can miss a lower form or route. ", "about": "As this defect travels it carries 1 Zr atom with it. A migration barrier is the highest saddle of the lowest route found on which the defect advances without end, over the lowest form that has the same atoms, which needn't lie on that route. How much it carries depends on its number too, so the activation energy adds its formation energy, with atoms taken from or given to the bulk. That is an effective energy at 300 °C, with the chemical potentials that the bulk's single defects set at the exact composition. δD is its number per area in equilibrium, with its vibrations' entropy, times its diffusion coefficient and an atom's volume, on a terrace with no steps or thermal expansion. Neither δD nor the activation energy is given where it forms for under 0.15 eV in this slab, since a face with so cheap a defect wouldn't stay as it was cut. Rates are from classical harmonic transition-state theory, with the forms in equilibrium with each other, and are poor for barriers under about 0.15 eV. All methods use r²SCAN's vibrations of all the free atoms, in which any mode under 0.8 THz counts as that, but for a saddle's unstable one. Diffusion is that of a walk on the listed hops. A hop with no prefactor of its own takes that of r²SCAN's limiting one, and a form with no vibrations of its own takes the entropy of r²SCAN's lowest. The walk's count of parallel paths can be threefold off. The temperatures stand for a working chip, an accelerated test and the hottest step in making its wiring, at zero pressure. The current's force isn't calculated here. Lengths are in Å, volumes in Å³, charges in e and moments in μB. Bader charges are rough, and are left out where the program found their basins unstable.", "search": {"about": "The potential tried the extra atom's hops, alone and in exchange with a neighbour. The defect could have at most two further misplaced atoms or empty sites, within about 5 Å, and no deeper than 1.6 Å. It sought no saddle over 7 eV. r²SCAN screened the likely hops by single points, and refined the lowest routes by climbing-image elastic bands.", "on the potential": {"forms": 23, "elastic bands": 501}, "in r²SCAN": {"single points": 37, "relaxations": 7, "elastic bands": 9}}, "supercell": [[9.2195, 8.288, 0.0], [-9.2195, 8.288, 0.0], [0.0, 0.0, 24.0]], "top layers of the clean face, in r²SCAN": {"Si": {"mean Bader charge": -0.67}, "Zr": {"mean Bader charge": 1.52}}, "forms, with energies over each method's lowest": [{"form": 1, "energy, eV": {"r²SCAN": 0.0, "PBEsol": 0.0, "RPBE": 0.0}, "in r²SCAN": {"parts": [{"part": "Zr adatom", "height over the top": 0.63, "straight beneath": "Zr, 8.5 down", "neighbours": {"Si": "2 at 2.58, 1 at 2.72, 1 at 3.02", "Zr": "2 at 3.01"}, "Bader charge": 1.13}], "structure": {"elements, in order": "Si20Zr10Si40Zr21", "positions": [[-3.6878, 12.0593, 6.5], [-3.6878, 8.6075, 6.8414], [5.5317, 7.7901, 8.4824], [-3.6878, 12.6263, 8.8238], [0.0, 12.0593, 6.5], [0.0, 8.6075, 6.8414], [0.0, 16.0781, 8.4824], [0.0, 12.6263, 8.8238], [1.8439, 3.7713, 6.5], [-7.3756, 8.6075, 6.8414], [1.8439, 7.7901, 8.4824], [1.8439, 4.3383, 8.8238], [3.6878, 12.0593, 6.5], [3.6878, 8.6075, 6.8414], [-5.5317, 7.7901, 8.4824], [3.6878, 12.6263, 8.8238], [-1.8439, 3.7713, 6.5], [7.3756, 8.6075, 6.8414], [-1.8439, 7.7901, 8.4824], [-1.8439, 4.3383, 8.8238], [-1.8439, 14.1603, 7.5363], [-1.8439, 10.5253, 7.7874], [1.8439, 14.1603, 7.5363], [1.8439, 10.5253, 7.7874], [3.6878, 5.8723, 7.5363], [-5.5317, 10.5253, 7.7874], [-3.6878, 5.8723, 7.5363], [5.5317, 10.5253, 7.7874], [0.0, 5.8723, 7.5363], [0.0, 2.2373, 7.7874], [-3.6928, 10.4381, 9.805], [7.3903, 6.9819, 10.1362], [5.5292, 6.1737, 11.7387], [-3.6877, 11.0339, 12.1574], [-3.698, 8.8934, 13.1413], [-1.7965, 13.6094, 13.4854], [-3.5792, 12.8491, 15.0585], [-3.6962, 9.1095, 15.4532], [-0.0021, 10.4402, 9.8082], [-7.3732, 6.9721, 10.1476], [0.0112, 14.4701, 11.7618], [0.0035, 11.0461, 12.1602], [-0.0296, 8.8941, 13.1163], [1.8524, 13.5913, 13.5084], [0.0154, 12.913, 15.0021], [-0.023, 9.086, 15.4349], [1.849, 2.15, 9.8048], [3.6879, 6.9828, 10.1422], [1.8461, 6.1733, 11.7389], [1.8441, 2.7456, 12.1571], [-7.3655, 8.8932, 13.1411], [3.6884, 5.3575, 13.4182], [1.7354, 4.5622, 15.0584], [-7.3673, 9.1097, 15.4528], [3.6877, 10.4468, 9.8243], [-3.6905, 6.9721, 10.1474], [-5.5318, 6.1736, 11.77], [3.6877, 11.0511, 12.1937], [3.6877, 8.8919, 13.1598], [-3.6966, 5.3035, 13.5082], [3.6879, 12.9035, 15.0082], [3.688, 8.886, 15.5314], [-1.8417, 2.1525, 9.8082], [-0.0145, 6.9817, 10.1362], [-1.8553, 6.182, 11.7616], [-1.8474, 2.7587, 12.1603], [7.4055, 8.8948, 13.1165], [-0.0476, 5.3216, 13.4852], [-1.8603, 4.6251, 15.0022], [7.3988, 9.0861, 15.4352], [-1.8439, 12.537, 10.8235], [-1.8547, 8.915, 11.1219], [-1.8342, 10.8422, 14.1676], [5.6228, 7.3146, 14.2514], [1.8482, 12.5305, 10.8268], [1.8362, 8.9098, 11.1283], [1.8357, 10.821, 14.2055], [0.0186, 15.5772, 14.3522], [3.6879, 4.2456, 10.8343], [-5.5317, 8.9076, 11.1349], [-5.5316, 10.872, 14.1984], [1.7526, 7.3141, 14.2518], [-3.6924, 4.2426, 10.8266], [5.5395, 8.9101, 11.128], [5.5397, 10.8208, 14.2051], [-5.5317, 7.2859, 14.3654], [0.0001, 4.2489, 10.8233], [0.0108, 0.6273, 11.122], [-0.0094, 2.5544, 14.1673], [-1.8626, 7.2893, 14.3521], [3.6882, 5.9137, 16.0769]]}}}, {"form": 2, "energy, eV": {"r²SCAN": 0.67, "PBEsol": 0.79, "RPBE": 0.7}, "in r²SCAN": {"parts": [{"part": "Zr adatom", "height over the top": 1.13, "straight beneath": "Zr, 2.7 down", "neighbours": {"Zr": "1 at 2.71", "Si": "2 at 2.76, 2 at 2.88"}, "moment": 0.71}]}}, {"form": 3, "energy, eV": {"r²SCAN": 0.71, "PBEsol": 0.87, "RPBE": 0.72}, "in r²SCAN": {"parts": [{"part": "Zr adatom", "height over the top": 0.53, "straight beneath": "Si, 2.6 down", "neighbours": {"Si": "1 at 2.56, 1 at 2.60, 1 at 2.63", "Zr": "1 at 3.09"}, "moment": 0.43}], "dumbbell": "Zr and Si share Si's site, 2.60 Å apart.", "other atoms far off any site, with that distance": [["Si", 1.86]]}}, {"form": 4, "energy, eV": {"r²SCAN": 1.27, "PBEsol": 1.36, "RPBE": 1.23}, "in r²SCAN": {"parts": [{"part": "Zr adatom", "height over the top": 1.3, "straight beneath": "Zr, 2.6 down", "neighbours": {"Si": "2 at 2.59", "Zr": "1 at 2.68"}, "moment": 0.72}]}}, {"form": 5, "energy, eV": {"r²SCAN": 1.32, "PBEsol": 1.5, "RPBE": 1.28}, "in r²SCAN": {"parts": [{"part": "Zr adatom", "height over the top": 1.39, "straight beneath": "Si, 8.4 down", "neighbours": {"Si": "1 at 2.52, 1 at 2.72, 1 at 2.83", "Zr": "1 at 2.78"}, "moment": 0.66}], "other atoms far off any site, with that distance": [["Si", 1.96]]}}], "hops, with energies likewise": [{"hop": 1, "from form": 3, "to form": 1, "moves": ["Si goes 1.78 Å, from off the sites to Si's site"], "saddle, eV": {"r²SCAN": 0.77, "PBEsol": 0.83, "RPBE": 0.75}}, {"hop": 2, "from form": 2, "to form": 1, "moves": ["Zr goes 3.21 Å"], "saddle, eV": {"r²SCAN": 1.27, "PBEsol": 1.33, "RPBE": 1.23}}, {"hop": 3, "from form": 3, "to form": 3, "moves": ["Zr goes 2.99 Å"], "saddle, eV": {"r²SCAN": 1.37, "PBEsol": 1.43, "RPBE": 1.3}, "r²SCAN Vineyard prefactor from form 1, THz": 12.0}, {"hop": 4, "from form": 2, "to form": 2, "moves": ["Zr goes 3.69 Å"], "saddle, eV": {"r²SCAN": 1.38, "PBEsol": 1.47, "RPBE": 1.29}, "r²SCAN Vineyard prefactor from form 1, THz": 3.5}, {"hop": 5, "from form": 4, "to form": 5, "saddle, eV": {"r²SCAN": 1.51, "PBEsol": 1.62, "RPBE": 1.44}}, {"hop": 6, "from form": 1, "to form": 4, "moves": ["Zr goes 2.66 Å"], "saddle, eV": {"r²SCAN": 1.66, "PBEsol": 1.76, "RPBE": 1.6}, "r²SCAN Vineyard prefactor from form 1, THz": 12.0}, {"hop": 7, "from form": 4, "to form": 2, "moves": ["Zr goes 3.32 Å"], "saddle, eV": {"r²SCAN": 1.75, "PBEsol": 1.85, "RPBE": 1.63}, "r²SCAN Vineyard prefactor from form 1, THz": 5.1}], "directions": {"along [100]": {"the hops in one period of r²SCAN's route, each in some orientation and sense": [3, 1, 1], "limiting hop": {"r²SCAN": 3, "PBEsol": 3, "RPBE": 4}, "migration barrier, eV": {"r²SCAN": 1.37, "PBEsol": 1.43, "RPBE": 1.29, "spread": "0.15 eV, or 11% of their mean size"}, "activation energy, with its formation, eV": {"r²SCAN": 3.36, "PBEsol": 3.3, "RPBE": 3.09, "spread": "0.28 eV, or 9% of their mean size"}, "rates": {"r²SCAN unstable mode, i THz": 2.3, "r²SCAN Vineyard prefactor from form 1, in the fixed cell, THz": 12.0, "prefactor in a method with another limiting hop or lowest form, from r²SCAN's vibrations of those, as used, THz": {"RPBE": 3.5}, "log10 of the passages over one such saddle each way, per second, over the number of defects in the lowest form": {"100 °C": {"r²SCAN": -5.5, "PBEsol": -6.3, "RPBE": -4.9, "spread": 1.4}, "300 °C": {"r²SCAN": 1.0, "PBEsol": 0.5, "RPBE": 1.2, "spread": 0.7}, "400 °C": {"r²SCAN": 2.8, "PBEsol": 2.3, "RPBE": 2.9, "spread": 0.6}}}, "log10 of the defect's own diffusion coefficient at 300 °C, in cm²/s": {"r²SCAN": -13.8, "PBEsol": -14.3, "RPBE": -13.1}, "log10 of δD, in cm³/s": {"100 °C": {"r²SCAN": -54.7, "PBEsol": -53.9, "RPBE": -51.1, "spread": 3.6}, "300 °C": {"r²SCAN": -38.8, "PBEsol": -38.3, "RPBE": -36.5, "spread": 2.3}, "400 °C": {"r²SCAN": -34.4, "PBEsol": -34.0, "RPBE": -32.4, "spread": 2.0}}, "limiting saddle, in r²SCAN": {"moving atoms": [{"element": "Zr", "off the straight line": 0.37, "neighbours": {"Si": "1 at 2.44, 2 at 2.81", "Zr": "1 at 2.86"}}], "structure": {"elements, in order": "Si20Zr10Si40Zr21", "positions": [[-3.6878, 12.0593, 6.5], [-3.6878, 8.6075, 6.8414], [5.5317, 7.7901, 8.4824], [-3.6878, 12.6263, 8.8238], [0.0, 12.0593, 6.5], [0.0, 8.6075, 6.8414], [0.0, 16.0781, 8.4824], [0.0, 12.6263, 8.8238], [1.8439, 3.7713, 6.5], [-7.3756, 8.6075, 6.8414], [1.8439, 7.7901, 8.4824], [1.8439, 4.3383, 8.8238], [3.6878, 12.0593, 6.5], [3.6878, 8.6075, 6.8414], [-5.5317, 7.7901, 8.4824], [3.6878, 12.6263, 8.8238], [-1.8439, 3.7713, 6.5], [7.3756, 8.6075, 6.8414], [-1.8439, 7.7901, 8.4824], [-1.8439, 4.3383, 8.8238], [-1.8439, 14.1603, 7.5363], [-1.8439, 10.5253, 7.7874], [1.8439, 14.1603, 7.5363], [1.8439, 10.5253, 7.7874], [3.6878, 5.8723, 7.5363], [-5.5317, 10.5253, 7.7874], [-3.6878, 5.8723, 7.5363], [5.5317, 10.5253, 7.7874], [0.0, 5.8723, 7.5363], [0.0, 2.2373, 7.7874], [-3.6878, 10.4373, 9.8214], [7.3795, 6.9731, 10.1374], [5.5317, 6.178, 11.6964], [-3.6878, 11.0221, 12.1901], [-3.6878, 8.8587, 13.1645], [-1.9349, 13.5712, 13.517], [-3.6878, 8.8858, 15.5381], [-0.0082, 10.4353, 9.81], [-7.385, 6.9728, 10.1511], [-0.0278, 14.4626, 11.7892], [-0.0176, 11.0284, 12.165], [0.017, 8.867, 13.1358], [1.7909, 13.6008, 13.5397], [-0.1076, 12.9066, 15.0231], [0.0127, 9.045, 15.4494], [1.8521, 2.1473, 9.81], [3.6839, 6.9731, 10.1374], [1.8717, 6.1747, 11.7892], [1.8615, 2.7405, 12.165], [-7.3926, 8.867, 13.1358], [3.7789, 5.2832, 13.517], [1.9514, 4.6186, 15.0229], [-7.3882, 9.045, 15.4494], [3.6783, 10.4529, 9.8144], [-3.6878, 6.975, 10.1526], [-5.5426, 6.1723, 11.765], [3.6688, 11.0887, 12.1628], [3.6501, 8.9422, 13.1061], [-3.6878, 5.3244, 13.4903], [3.6789, 12.903, 14.9677], [3.7277, 9.1048, 15.4246], [-1.8344, 2.1649, 9.8144], [0.0094, 6.9728, 10.151], [-1.833, 6.1723, 11.765], [-1.8249, 2.8006, 12.1628], [7.4133, 8.9421, 13.1061], [0.0529, 5.3128, 13.5397], [-1.8351, 4.6151, 14.9678], [7.3357, 9.1048, 15.4246], [-3.6877, 10.9678, 16.3819], [-1.8528, 12.526, 10.8221], [-1.8414, 8.8951, 11.1345], [-1.8284, 10.8027, 14.2205], [5.5317, 7.4129, 14.1325], [1.8215, 12.5401, 10.8298], [1.8371, 8.9101, 11.1176], [1.8201, 10.8419, 14.1875], [-0.0569, 15.566, 14.3905], [3.6968, 4.238, 10.8221], [-5.5342, 8.8951, 11.1345], [-5.5471, 10.8028, 14.2205], [1.9008, 7.278, 14.3905], [-3.6878, 4.2527, 10.8153], [5.5317, 8.9181, 11.1146], [5.5317, 10.8657, 14.1501], [-5.5635, 7.2536, 14.3468], [0.0224, 4.2521, 10.8298], [0.0068, 0.6221, 11.1176], [0.0238, 2.5539, 14.1875], [-1.8121, 7.2537, 14.3469], [-3.6879, 13.305, 15.694]]}}}, "across [100]": {"the hops in one period of r²SCAN's route, each in some orientation and sense": [7, 2, 6], "limiting hop": {"r²SCAN": 7, "PBEsol": 7, "RPBE": 7}, "migration barrier, eV": {"r²SCAN": 1.75, "PBEsol": 1.85, "RPBE": 1.63, "spread": "0.22 eV, or 13% of their mean size"}, "activation energy, with its formation, eV": {"r²SCAN": 3.74, "PBEsol": 3.72, "RPBE": 3.43, "spread": "0.31 eV, or 9% of their mean size"}, "rates": {"r²SCAN unstable mode, i THz": 1.9, "r²SCAN Vineyard prefactor from form 1, in the fixed cell, THz": 5.1, "log10 of the passages over one such saddle each way, per second, over the number of defects in the lowest form": {"100 °C": {"r²SCAN": -10.9, "PBEsol": -12.3, "RPBE": -9.3, "spread": 3.0}, "300 °C": {"r²SCAN": -2.6, "PBEsol": -3.6, "RPBE": -1.6, "spread": 2.0}, "400 °C": {"r²SCAN": -0.4, "PBEsol": -1.1, "RPBE": 0.5, "spread": 1.6}}}, "log10 of the defect's own diffusion coefficient at 300 °C, in cm²/s": {"r²SCAN": -16.8, "PBEsol": -17.7, "RPBE": -15.8}, "log10 of δD, in cm³/s": {"100 °C": {"r²SCAN": -59.5, "PBEsol": -59.2, "RPBE": -55.4, "spread": 4.1}, "300 °C": {"r²SCAN": -41.9, "PBEsol": -41.7, "RPBE": -39.2, "spread": 2.7}, "400 °C": {"r²SCAN": -37.0, "PBEsol": -36.9, "RPBE": -34.7, "spread": 2.3}}, "limiting saddle, in r²SCAN": {"moving atoms": [{"element": "Zr", "off the straight line": 0.32, "neighbours": {"Si": "2 at 2.48", "Zr": "1 at 3.24, 1 at 3.26"}, "Bader charge": 0.9, "moment": 0.91}], "structure": {"elements, in order": "Si20Zr10Si40Zr21", "positions": [[-3.6878, 12.0593, 6.5], [-3.6878, 8.6075, 6.8414], [5.5317, 7.7901, 8.4824], [-3.6878, 12.6263, 8.8238], [0.0, 12.0593, 6.5], [0.0, 8.6075, 6.8414], [0.0, 16.0781, 8.4824], [0.0, 12.6263, 8.8238], [1.8439, 3.7713, 6.5], [-7.3756, 8.6075, 6.8414], [1.8439, 7.7901, 8.4824], [1.8439, 4.3383, 8.8238], [3.6878, 12.0593, 6.5], [3.6878, 8.6075, 6.8414], [-5.5317, 7.7901, 8.4824], [3.6878, 12.6263, 8.8238], [-1.8439, 3.7713, 6.5], [7.3756, 8.6075, 6.8414], [-1.8439, 7.7901, 8.4824], [-1.8439, 4.3383, 8.8238], [-1.8439, 14.1603, 7.5363], [-1.8439, 10.5253, 7.7874], [1.8439, 14.1603, 7.5363], [1.8439, 10.5253, 7.7874], [3.6878, 5.8723, 7.5363], [-5.5317, 10.5253, 7.7874], [-3.6878, 5.8723, 7.5363], [5.5317, 10.5253, 7.7874], [0.0, 5.8723, 7.5363], [0.0, 2.2373, 7.7874], [-3.6922, 10.4344, 9.804], [7.3788, 6.9726, 10.142], [5.5403, 6.1748, 11.7585], [-3.7066, 11.0363, 12.1458], [-3.7109, 8.8825, 13.1243], [-1.834, 13.6045, 13.4952], [-3.6726, 12.9304, 14.9909], [-3.7075, 9.0982, 15.434], [-0.0016, 10.4364, 9.809], [-7.3756, 6.96, 10.1503], [0.0029, 14.4543, 11.7698], [-0.0174, 11.0307, 12.1546], [-0.0208, 8.8556, 13.1269], [1.8439, 13.5931, 13.5196], [-0.0016, 12.8908, 14.9979], [-0.1103, 9.1294, 15.4642], [1.8439, 2.1501, 9.8073], [3.6896, 6.9816, 10.1475], [1.8439, 6.1891, 11.768], [1.8439, 2.7457, 12.1531], [-7.3756, 8.8845, 13.1341], [3.7039, 5.3214, 13.505], [1.8439, 4.664, 14.9977], [-7.3756, 9.0839, 15.4454], [3.6895, 10.4364, 9.8091], [-3.691, 6.9726, 10.142], [-5.5346, 6.1664, 11.7698], [3.7052, 11.0307, 12.1546], [3.7086, 8.8555, 13.1269], [-3.6977, 5.3165, 13.4952], [3.6895, 12.8908, 14.998], [3.7981, 9.1294, 15.4641], [-1.8395, 2.1464, 9.804], [-0.0017, 6.9816, 10.1475], [-1.8525, 6.1748, 11.7585], [-1.8251, 2.7483, 12.1458], [7.3988, 8.8825, 13.1243], [-0.016, 5.3214, 13.505], [-1.859, 4.6425, 14.9909], [7.3954, 9.0982, 15.434], [-1.8493, 12.5305, 10.8148], [-1.8525, 8.9072, 11.1314], [-1.8877, 10.866, 14.1363], [5.5726, 7.2777, 14.3308], [1.8439, 12.5182, 10.8319], [1.8439, 8.9096, 11.14], [1.8439, 10.8402, 14.1757], [0.0047, 15.5687, 14.361], [3.6829, 4.2539, 10.8208], [-5.5373, 8.8988, 11.126], [-5.5385, 10.8463, 14.1705], [1.8439, 7.2958, 14.3685], [-3.6824, 4.2425, 10.8148], [5.5404, 8.9072, 11.1314], [5.5755, 10.866, 14.1363], [-5.5364, 7.2807, 14.361], [0.0049, 4.2539, 10.8208], [0.0056, 0.6109, 11.126], [0.0069, 2.5583, 14.1705], [-1.8848, 7.2777, 14.3309], [1.8439, 9.2024, 16.9906]]}}}}, "for reference, copper's adatom on (111), calculated alike": {"migration barrier, eV": {"r²SCAN": 0.05, "PBEsol": 0.05, "RPBE": 0.05}, "activation energy, with its formation, eV": {"r²SCAN": 0.94, "PBEsol": 0.99, "RPBE": 0.75}}, "doubts": ["Some of these results are doubtful; see the notes after them."], "notes_on_the_results": {"doubts": ["On the potential it also had a lower form that was too wide, deep or tangled to be followed.", "The search found other magnetic states, lower by up to 0.10 eV in r²SCAN and 0.03 eV in RPBE. Their energies are used, but their structures weren't relaxed again. r²SCAN tends to overstate metals' magnetism.", "We chose this cut among ideal ones. ", "In r²SCAN the Si adatom on (021) forms for under 0.15 eV, so in equilibrium this face wouldn't stay as it was cut."]}, "run_times": ["r²SCAN relaxation of the crystal, and its stresses in each functional, in the DFT code (6 atoms): 92 s on 16 vCPUs (AMD EPYC).", "r²SCAN relaxation of the clean face in the DFT code (18 atoms): 13 s on 16 vCPUs (AMD EPYC).", "r²SCAN relaxation (90 atoms): 36 s on 16 vCPUs (AMD EPYC).", "r²SCAN single point, with a search for lower electronic states, in the DFT code (90 atoms): 261 s on 16 vCPUs (AMD EPYC).", "PBEsol single point, with a search for lower electronic states, in the DFT code (90 atoms): 71 s on 16 vCPUs (AMD EPYC).", "RPBE single point, with a search for lower electronic states, in the DFT code (90 atoms): 108 s on 16 vCPUs (AMD EPYC).", "r²SCAN vibrations in the DFT code, 5 runs (90 to 91 atoms): 45 to 147 s each on one H200.", "search for forms and paths on a learned potential (91 atoms): 2,549 s on 16 vCPUs (AMD EPYC).", "r²SCAN single points on proposed structures in the DFT code, 7 runs (91 atoms): 25 to 154 s each on 16 vCPUs (AMD EPYC).", "r²SCAN relaxation, 6 runs (91 atoms): 8 to 11 s each on one H200.", "r²SCAN climbing-image elastic band in the DFT code, 9 runs (91 atoms): 20 to 29 s each on one H200.", "r²SCAN relaxation (91 atoms): 14 s on one H100.", "r²SCAN single point, with a search for lower electronic states, in the DFT code (91 atoms): 25 s on one H100.", "PBEsol single point, with a search for lower electronic states, in the DFT code, 12 runs (91 atoms): 14 to 30 s each on one H200.", "RPBE single point, with a search for lower electronic states, in the DFT code, 12 runs (91 atoms): 14 to 35 s each on one H200.", "r²SCAN single point, with a search for lower electronic states, in the DFT code, 11 runs (91 atoms): 18 to 38 s each on one H200."]}